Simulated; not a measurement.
{"material": "amorphous SiO₂/largely crystalline HfO₂ with an oxide layer of 50% Lu and 50% Tl", "family": "dipole layers between amorphous silica and largely crystalline hafnia", "design": {"dopant": "Tl", "codopant": "Lu", "share": 50}, "added_cations_1e14_per_cm2": {"Lu": 3.63, "Tl": 3.63}, "method": "Learned potentials made this structure. NEP89 quenched the two films, and PET-MAD relaxed them, and then, with every mass set to 25 u, melted the middle of the stack at 5000 K, held it at 3200 K for 4.5 ps, cooled it to 1400 K in 9 ps and then to 100 K, and relaxed it. r²SCAN at 500 eV (PAW, Γ point, dipole correction) then relaxed it for up to 12 steps, towards 0.12 eV/Å. Atoms tagged 0 stayed where the potentials put them, and those tagged 2 moved as one body. The undoped stacks' and crystalline oxides' values were calculated beforehand in the DFT code, with the same PAW files. A threshold shift is the vacuum step of a blank, which is the same stack with a layer of HfO₂, less this stack's.", "check_against_measurements": "This method missed its check: for six elements, differences between mean shifts were 0.32 V off, where 0.25 was allowed and predicting no change gives 0.44. That supports a large change's direction, and not its size. The other quantities are unchecked. No measured shift was compared for Lu. No measured shift was compared for Tl.", "limits": "There is no silicon channel, gate metal or fixed charge, and the layer was put at the interface by hand. The potentials have no explicit long-range electrostatics. PET-MAD's energies favour large dipoles more than r²SCAN's do, so it probably exaggerates differences between layers. The slab's free faces can set its gap. The melt's height is fixed by an assumed volume for each oxide, which the added thickness mostly repeats.", "note": "This is one small glass. Its step scatters from glass to glass by 0.6 to 1.2 V, depending on the layer, so only the mean of many is a prediction. A state's shares are as the DFT code divides it among the atoms, and another division would give other shares.", "zero_of_the_shifts": "The blank only adds HfO₂ to HfO₂, which should shift nothing, yet its vacuum step lies 0.26 ± 0.05 V from that of the stack with no layer, for an unknown cause. So the zero of these shifts is unsure by about that much, and those from the blank were mostly more negative than the measured ones.", "threshold_shift_of_all_cells_V": {"mean": -0.734, "standard_error": 0.084, "cells": 125, "mean_from_the_stack_with_no_layer": -0.454}, "r2SCAN": {"vacuum_step_hafnia_less_silica_eV": -1.969, "slab_gap_eV": 3.103, "highest_filled_state_shares": {"O": 0.5, "Si": 0.02, "Hf": 0.02, "Tl": 0.45, "Lu": 0.01}, "lowest_empty_state_shares": {"O": 0.39, "Si": 0.0, "Hf": 0.61, "Tl": 0.0, "Lu": 0.0}, "threshold_shift_V": 0.604, "largest_force_left_eV_per_angstrom": 0.102, "dopants": {"Lu": {"effective_coordination_number": 5.5, "oxygen_bond_angstrom": 2.247, "share_of_its_oxygens_on_Si": 0.24, "share_of_its_oxygens_on_Hf": 0.76}, "Tl": {"effective_coordination_number": 3.81, "oxygen_bond_angstrom": 2.685, "share_of_its_oxygens_on_Si": 0.62, "share_of_its_oxygens_on_Hf": 0.44}}, "Si_O_Si_bridges": 44, "oxygens_on_one_Si": 8, "O_O_bonds": 0}, "structure_from_the_learned_potentials": {"cell_angstrom": [10.5, 10.5, 29.0], "elements": "O O O O O Si Si O Si Si Si Si O O O O O O Si O O O Si O Si Si O Si Si O O O O O O Si O O O O Si O O O O Si Si Si O O O Si Si Si O O O O O O O Si O O O Si O O Si Si O O Hf O O O Hf Hf O O O O Hf O O Hf O O Hf O Hf O O O Hf O O O O O Hf Hf O O O O O O O Hf O O O O O O O Hf Hf Hf Hf O O O O O Hf O O Hf Hf O O Hf Hf O O Hf Hf O Hf Hf O O Tl O Lu O O Tl Tl O O O Lu Lu Lu O Tl O", "tags": "0001110111010010110000111011001110100011000101001010110000100111100011111221121121211121112222111222211222222112111211222111222222121121121112211111111111111111", "positions_angstrom": [[0.65, 7.372, 8.589], [7.923, 1.244, 8.818], [8.606, 9.774, 5.805], [0.073, 3.407, 12.331], [3.424, 9.654, 10.219], [6.565, 6.804, 9.91], [7.054, 9.508, 6.247], [5.488, 5.604, 10.05], [8.066, 2.826, 9.152], [5.49, 4.073, 10.58], [3.577, 5.791, 7.18], [4.996, 9.585, 10.628], [9.646, 9.429, 8.112], [1.666, 3.479, 5.253], [9.275, 7.989, 10.358], [0.365, 2.667, 7.351], [1.467, 5.663, 13.779], [2.566, 5.536, 11.271], [6.63, 6.561, 6.983], [2.725, 1.775, 6.874], [2.504, 6.864, 6.581], [7.392, 6.573, 8.427], [10.47, 3.879, 10.824], [1.772, 0.966, 11.432], [4.898, 3.361, 13.473], [6.426, 0.661, 8.555], [5.659, 0.392, 9.92], [9.15, 6.665, 11.29], [10.016, 9.482, 6.544], [9.395, 3.806, 5.48], [9.348, 2.938, 10.092], [9.938, 5.419, 10.665], [6.879, 0.03, 14.192], [0.58, 0.2, 6.361], [5.429, 4.019, 14.841], [1.262, 1.297, 7.364], [8.175, 3.65, 7.793], [7.003, 2.709, 5.554], [6.691, 3.259, 9.891], [3.992, 3.578, 10.168], [0.353, 3.848, 6.204], [1.536, 0.612, 8.793], [5.041, 6.431, 7.271], [4.9, 1.734, 13.485], [3.737, 4.37, 6.434], [2.877, 5.495, 12.852], [5.783, 1.675, 5.863], [3.136, 2.977, 5.869], [7.545, 6.474, 11.178], [4.432, 2.27, 5.136], [5.25, 9.839, 12.198], [7.929, 3.869, 6.206], [2.705, 4.58, 9.96], [1.994, 10.472, 10.23], [6.676, 9.743, 7.82], [6.801, 7.912, 6.078], [5.627, 1.62, 7.497], [6.175, 0.134, 5.421], [5.759, 8.215, 10.118], [0.434, 5.36, 6.821], [0.163, 8.031, 6.128], [10.352, 8.561, 9.307], [0.826, 9.324, 10.332], [5.72, 3.904, 12.18], [3.893, 6.638, 13.247], [0.928, 6.899, 7.034], [2.892, 5.455, 8.611], [7.207, 5.324, 6.096], [5.363, 0.142, 13.621], [0.403, 7.0, 13.873], [1.323, 3.754, 9.911], [10.429, 6.797, 15.432], [8.557, 10.357, 19.731], [1.529, 0.118, 21.851], [10.273, 8.224, 23.861], [6.751, 6.182, 20.005], [3.371, 2.562, 18.428], [3.276, 1.535, 22.335], [6.528, 6.187, 16.436], [7.1, 1.977, 16.337], [6.778, 0.165, 23.806], [8.188, 3.722, 18.678], [10.274, 6.784, 22.338], [4.977, 8.814, 17.828], [2.025, 8.724, 16.58], [4.84, 5.264, 19.786], [5.025, 7.898, 22.048], [3.096, 3.846, 16.848], [1.432, 0.156, 19.735], [3.417, 6.459, 15.993], [5.026, 9.371, 23.436], [8.536, 5.37, 21.852], [3.275, 0.166, 23.807], [8.522, 7.896, 22.05], [6.767, 2.298, 18.231], [3.228, 1.278, 20.189], [1.298, 8.293, 13.66], [6.772, 8.224, 23.864], [5.025, 2.65, 22.044], [6.777, 5.414, 23.807], [5.026, 4.121, 23.435], [8.722, 5.499, 19.609], [4.921, 1.295, 18.133], [10.278, 5.415, 23.811], [3.276, 5.416, 23.809], [3.276, 8.226, 23.862], [8.537, 0.118, 21.852], [1.528, 5.368, 21.852], [10.278, 0.164, 23.809], [4.844, 5.11, 16.437], [6.859, 1.254, 20.085], [8.526, 2.647, 22.049], [1.575, 6.349, 17.992], [10.195, 1.309, 20.238], [8.683, 6.826, 18.169], [1.525, 7.896, 22.051], [4.738, 6.38, 18.185], [3.172, 7.831, 17.946], [3.274, 6.786, 22.337], [6.773, 6.785, 22.338], [1.526, 9.371, 23.437], [10.34, 6.592, 20.288], [1.462, 1.686, 18.329], [8.612, 1.075, 18.092], [5.03, 0.122, 21.851], [10.278, 2.974, 23.859], [8.526, 9.37, 23.437], [6.774, 2.975, 23.86], [1.528, 2.647, 22.047], [1.528, 4.12, 23.436], [1.498, 5.477, 19.788], [3.278, 2.974, 23.861], [7.033, 9.082, 19.526], [10.063, 2.643, 18.299], [6.775, 1.537, 22.336], [10.324, 9.498, 18.98], [3.273, 6.609, 20.218], [8.529, 4.12, 23.436], [6.722, 7.607, 17.922], [0.013, 4.15, 19.544], [7.942, 0.185, 15.88], [10.277, 1.534, 22.335], [5.027, 5.371, 21.85], [9.821, 10.249, 15.741], [2.652, 0.623, 15.983], [2.842, 9.269, 19.339], [3.187, 8.114, 14.556], [9.651, 6.875, 12.828], [3.105, 4.07, 19.735], [9.689, 0.522, 11.853], [8.207, 4.686, 15.078], [7.771, 8.957, 16.834], [4.292, 9.896, 14.577], [0.024, 3.651, 16.71], [10.142, 8.477, 16.927], [4.995, 10.204, 19.581], [1.436, 5.148, 16.168], [3.357, 3.957, 13.274], [1.518, 2.073, 13.467], [5.349, 3.862, 18.315]]}, "structure_after_r2SCAN": {"cell_angstrom": [10.5, 10.5, 29.0], "elements": "O O O O O Si Si O Si Si Si Si O O O O O O Si O O O Si O Si Si O Si Si O O O O O O Si O O O O Si O O O O Si Si Si O O O Si Si Si O O O O O O O Si O O O Si O O Si Si O O Hf O O O Hf Hf O O O O Hf O O Hf O O Hf O Hf O O O Hf O O O O O Hf Hf O O O O O O O Hf O O O O O O O Hf Hf Hf Hf O O O O O Hf O O Hf Hf O O Hf Hf O O Hf Hf O Hf Hf O O Tl O Lu O O Tl Tl O O O Lu Lu Lu O Tl O", "tags": "0001110111010010110000111011001110100011000101001010110000100111100011111221121121211121112222111222211222222112111211222111222222121121121112211111111111111111", "positions_angstrom": [[0.65, 7.372, 8.589], [7.923, 1.244, 8.818], [8.606, 9.774, 5.805], [0.051, 3.425, 12.328], [3.405, 9.646, 10.2], [6.536, 6.814, 9.887], [7.054, 9.508, 6.247], [5.456, 5.616, 9.993], [8.041, 2.83, 9.151], [5.46, 4.096, 10.546], [3.577, 5.791, 7.18], [4.975, 9.598, 10.603], [9.646, 9.429, 8.112], [1.666, 3.479, 5.253], [9.231, 7.993, 10.312], [0.365, 2.667, 7.351], [1.41, 5.774, 13.707], [2.512, 5.589, 11.225], [6.63, 6.561, 6.983], [2.725, 1.775, 6.874], [2.504, 6.864, 6.581], [7.392, 6.573, 8.427], [10.441, 3.895, 10.823], [1.756, 0.95, 11.441], [4.845, 3.459, 13.423], [6.426, 0.661, 8.555], [5.637, 0.407, 9.906], [9.099, 6.68, 11.247], [10.016, 9.482, 6.544], [9.395, 3.806, 5.48], [9.31, 2.956, 10.106], [9.912, 5.436, 10.659], [6.884, 0.205, 14.085], [0.58, 0.2, 6.361], [5.363, 4.14, 14.787], [1.262, 1.297, 7.364], [8.175, 3.65, 7.793], [7.003, 2.709, 5.554], [6.653, 3.255, 9.871], [3.955, 3.588, 10.181], [0.353, 3.848, 6.204], [1.536, 0.612, 8.793], [5.041, 6.431, 7.271], [4.85, 1.83, 13.42], [3.737, 4.37, 6.434], [2.829, 5.572, 12.8], [5.783, 1.675, 5.863], [3.136, 2.977, 5.869], [7.5, 6.469, 11.161], [4.432, 2.27, 5.136], [5.218, 9.884, 12.172], [7.929, 3.869, 6.206], [2.672, 4.588, 9.951], [1.976, 10.466, 10.231], [6.676, 9.743, 7.82], [6.801, 7.912, 6.078], [5.627, 1.62, 7.497], [6.175, 0.134, 5.421], [5.744, 8.23, 10.108], [0.434, 5.36, 6.821], [0.163, 8.031, 6.128], [10.344, 8.558, 9.299], [0.809, 9.318, 10.329], [5.699, 3.993, 12.151], [3.845, 6.719, 13.188], [0.928, 6.899, 7.034], [2.892, 5.455, 8.611], [7.207, 5.324, 6.096], [5.358, 0.254, 13.549], [0.354, 7.12, 13.767], [1.29, 3.763, 9.907], [10.4, 6.982, 15.334], [8.489, 10.575, 19.601], [1.457, 0.324, 21.719], [10.201, 8.429, 23.729], [6.686, 6.39, 19.886], [3.309, 2.783, 18.31], [3.204, 1.741, 22.202], [6.452, 6.409, 16.296], [7.065, 2.208, 16.204], [6.706, 0.371, 23.673], [8.123, 3.937, 18.56], [10.202, 6.989, 22.205], [4.914, 9.023, 17.714], [1.986, 8.935, 16.43], [4.772, 5.486, 19.651], [4.953, 8.104, 21.915], [3.027, 4.063, 16.745], [1.364, 0.388, 19.598], [3.352, 6.661, 15.888], [4.954, 9.577, 23.304], [8.464, 5.576, 21.719], [3.203, 0.372, 23.675], [8.45, 8.102, 21.917], [6.714, 2.521, 18.088], [3.16, 1.502, 20.067], [1.248, 8.398, 13.483], [6.7, 8.43, 23.732], [4.953, 2.855, 21.912], [6.705, 5.62, 23.674], [4.954, 4.327, 23.302], [8.653, 5.715, 19.475], [4.876, 1.526, 18.035], [10.206, 5.62, 23.679], [3.204, 5.622, 23.677], [3.204, 8.432, 23.729], [8.465, 0.324, 21.719], [1.456, 5.574, 21.72], [10.206, 0.37, 23.677], [4.782, 5.317, 16.322], [6.814, 1.472, 19.959], [8.454, 2.853, 21.917], [1.499, 6.578, 17.864], [10.119, 1.522, 20.112], [8.616, 7.033, 18.034], [1.453, 8.102, 21.918], [4.658, 6.591, 18.058], [3.109, 8.043, 17.829], [3.202, 6.992, 22.204], [6.701, 6.991, 22.205], [1.454, 9.577, 23.304], [10.269, 6.81, 20.16], [1.392, 1.927, 18.214], [8.544, 1.276, 17.948], [4.958, 0.328, 21.718], [10.206, 3.18, 23.726], [8.454, 9.576, 23.304], [6.702, 3.181, 23.728], [1.456, 2.852, 21.915], [1.456, 4.326, 23.304], [1.425, 5.703, 19.657], [3.206, 3.18, 23.728], [6.972, 9.299, 19.4], [9.993, 2.865, 18.169], [6.703, 1.743, 22.203], [10.264, 9.728, 18.841], [3.201, 6.838, 20.086], [8.457, 4.326, 23.303], [6.672, 7.828, 17.769], [-0.042, 4.373, 19.397], [7.94, 0.404, 15.775], [10.205, 1.739, 22.202], [4.955, 5.577, 21.718], [9.801, 10.435, 15.616], [2.849, 0.794, 15.956], [2.764, 9.507, 19.192], [3.127, 8.268, 14.422], [9.575, 6.936, 12.782], [3.037, 4.299, 19.605], [9.626, 0.547, 11.769], [8.101, 4.872, 14.923], [7.714, 9.18, 16.717], [4.322, 10.006, 14.542], [-0.054, 3.857, 16.584], [10.136, 8.678, 16.796], [4.934, 10.414, 19.454], [1.37, 5.34, 16.057], [3.302, 4.04, 13.228], [1.472, 2.07, 13.472], [5.299, 4.088, 18.192]]}, "run_times": ["melt and quench of 2 cells with the learned potential PET-MAD, 64 runs (160 atoms): 1,968 to 5,215 s each on 4 vCPUs (AMD EPYC, Intel Xeon).", "r²SCAN relaxation, 125 runs (160 atoms): 128 to 1,288 s each on 16 vCPUs (AMD EPYC, Intel Xeon).", "HSE06 single point, 4 runs (160 atoms): 514 to 918 s each on 16 vCPUs (AMD EPYC, Intel Xeon)."]}